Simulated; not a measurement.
{"formula": "CsYbInSe3", "space_group": "Cmcm", "property": "Bader charges", "method": {"name": "r²SCAN+rVV10, with Bader's analysis of the density", "program": "our DFT code", "known_error": "In our tests on over 100 crystals, our DFT code's and VASP's mean charges of an element differed by 0.01 e in the median, and by about 0.3 e at most, in perchlorates, where our DFT code's match a calculation with all the electrons."}, "notes": ["Sites are numbered by element in the order of the structure's list, and are given only where an element's atoms differ by 0.05 e or more.", "A Bader charge is not an oxidation state: in a salt it's usually smaller, and in an alloy it also counts how the atoms share the space.", "Our own script averages the atoms' charges, and gives any maximum of the density on a bond between two like atoms of a non-metal or metalloid to those atoms.", "Electrons between the atoms, as in an electride, count as an atom's unless the density has a maximum there.", "The values leave out spin–orbit coupling.", "The remaining notes are on the crystal's structure and ground state.", "r²SCAN binds trivalent Yb too weakly, by about 0.6 eV for each Yb atom beyond its usual error, and divalent YbCl₂ by 0.4, in our tests against measurement."], "caution": "The crystal's structure or ground state is in some doubt; see the notes after the results.", "structure": {"cell": {"a": 4.326, "b": 15.955, "c": 11.176}, "sites": [["Cs", "4c", 0, 0.2567, 0.25], ["Yb", "4a", 0, 0, 0], ["In", "4c", 0, 0.5388, 0.25], ["Se", "4c", 0, 0.9401, 0.25], ["Se", "8f", 0, 0.3788, 0.5538]], "relaxed_in": "r²SCAN+rVV10", "starting_structure": "a calculated one from the Open Quantum Materials Database"}, "values": {"mean_charges_e": {"Cs": 0.81, "Yb": 1.55, "In": 0.97, "Se": -1.11}, "charges_of_unlike_sites_e": {"Se1": -1.07, "Se2": -1.13}, "mean_basin_volumes_Å3": {"Cs": 38.9, "Yb": 16.7, "In": 20.2, "Se": 39.0}}, "ground_state": {"method": "r²SCAN+rVV10", "program": "our DFT code", "energy_above_hull_meV_per_atom": 55, "magnetic_order": "ferromagnetic", "kind_of_order_is_decided_in_this_method": false}, "notes_on_the_results": {"notes": ["The remaining notes are on the crystal's structure and ground state.", "The magnetic order is undecided, since no order with opposed spins was tried. DFT often gives a metal weak moments that the real one lacks, so this one's may not be real.", "r²SCAN puts ytterbium's filled 4f states too high, which often closes a gap, and then makes its magnetic order unreliable. In that functional the crystal's electrons nearly fill whole bands, so the real one may well be a semiconductor.", "Spin–orbit coupling takes the ground state's density of states at the Fermi level from 0.54 to 1.75 per eV per atom. So large a change may come from a sharp peak, and is then unreliable.", "Its moment on Yb probably comes from its 4f states lying too high, since divalent Yb has none."]}, "run_times": {"this_property": ["Our DFT code, r²SCAN+rVV10 single point with Bader charges (12 atoms, 288 k-points, spin-polarised): 4.2 min on 16 vCPUs (Intel Xeon)."]}}